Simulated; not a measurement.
{"formula": "EuZn2P2", "space_group": "P-3m1", "property": "sound speeds, the Debye temperature, and rough estimates of the thermal conductivity", "method": {"name": "Christoffel's equation for sound, starting from the crystal as relaxed in vdW-DF2", "program": "VASP 6.6.1", "run_in": "vdW-DF2", "by_quantity": ["Debye temperature, longitudinal speed of sound, transverse speed of sound: vdW-DF2, from the elastic constants"], "in_general": "The elastic constants, from strained cells in the ground state's own method, give the speeds and the Debye temperature. Cahill's model gives the conductivity of a glass, and Slack's formula a rough one for the crystal, with no scattering calculated and the anharmonicity guessed from Poisson's ratio. In our test on 51 measured crystals, with r²SCAN's elastic constants, Slack's was typically off by a factor of 2.6, either way. The ground state's own program gives the stresses. Our own scripts fit the elastic constants to them, and apply the published formulas."}, "values": {"longitudinal_sound_speed_of_a_polycrystal_in_km/s": 4.33, "shear_sound_speed_of_a_polycrystal_in_km/s": 2.53, "Debye_mean_of_the_sound_speeds_in_km/s": 2.8, "highest_sound_speed_in_any_direction_in_km/s": 4.54, "lowest_sound_speed_in_any_direction_in_km/s": 2.34, "acoustic_impedance_of_a_polycrystal_in_MRayl": 22.6, "Debye_temperature_from_the_elastic_constants_in_K": 298, "least_lattice_thermal_conductivity_at_300_K_by_Cahill's_model_in_W/(m_K)": 0.63, "lattice_thermal_conductivity_at_300_K_by_Slack's_formula_in_W/(m_K)": null}, "structure": {"cell": {"a": 4.232, "c": 7.061}, "sites": [["Eu", "1a", 0, 0, 0], ["Zn", "2d", "1/3", "2/3", 0.3627], ["P", "2d", "1/3", "2/3", 0.7337]], "relaxed_in": "vdW-DF2", "starting_structure": "a calculated one from the Materials Project"}, "notes_on_the_results": {"notes": ["Sound, from the elastic constants by VASP's vdW-DF2: in a polycrystal 4.33 km/s lengthwise and 2.53 in shear, from a bulk modulus of 53.5 GPa, a shear modulus of 33.5 GPa and a density of 5.23 g/cm³. Its acoustic impedance is 22.6 MRayl.", "The three waves' speeds in km/s are 4.42, 2.82 and 2.38 along a; 4.13, 2.50 and 2.50 along c. Over all directions they range from 2.34 to 4.54.", "Debye temperature: 298 K, from a mean speed of 2.80 km/s, which is over the single crystal's directions and weights the slowest waves most.", "Cahill's model gives 0.63 W/(m K) at 300 K for the conductivity that its lattice would have as a glass, which is roughly the least that it could have.", "In vdW-DF2 it is a metal, whose electrons carry and scatter heat, so Slack's estimate is left out."]}, "run_times": {"this_calculation": ["The learned potential PET-OMat, finite-difference Hessian to precondition DFT's relaxation, 5 runs (5 atoms): 16 to 17 s each on 4 vCPUs (AMD EPYC), summing to 81 s.", "VASP, vdW-DF2 relaxation in a fixed cell for the elastic constants, 5 runs (5 atoms, 2,560 k-points, spin-polarised): from 8.5 min (2 steps) to 63 min (3 steps) on 16 vCPUs, summing to 3.2 h.", "Together these used 51 vCPU-hours."]}}